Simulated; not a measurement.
{"formula": "CsKTiSeS2", "space_group": "C2/m", "property": "band gap", "method": {"name": "HSE06, without phonons or spin–orbit coupling, but for the values that name the coupling", "program": "dft", "known_error": "In our tests on 150 semiconductors to which it gave 1 to 4 eV, HSE06 missed the measured gap by 0.3 eV on average, and was up to about 1 eV too narrow in ionic ones."}, "values": {"band_gap_eV": 2.24, "gap_type": "direct", "valence_top_at": "Γ", "conduction_bottom_at": "Γ", "least_direct_gap_eV": 2.24, "band_gap_with_spin_orbit_eV": 2.23}, "structure": {"cell": {"a": 13.861, "b": 7.053, "c": 9.983, "beta": 127.32}, "sites": [["Cs", "4i", 0.1902, 0, 0.8145], ["K", "4i", 0.4154, 0, 0.6501], ["Ti", "4i", 0.1211, 0, 0.1872], ["Se", "4i", 0.3157, 0, 0.2576], ["S", "4g", 0, 0.244, 0], ["S", "4i", 0.1259, 0, 0.4105]], "relaxed_in": "r²SCAN+rVV10", "starting_structure": "a calculated one from the Open Quantum Materials Database"}, "ground_state": {"method": "r²SCAN+rVV10", "program": "dft", "energy_above_hull_meV_per_atom": 41, "band_gap_eV": 1.51, "magnetic_order": "none"}, "notes_on_the_results": {"notes": ["The gap with spin–orbit coupling is HSE06's, less the 0.01 eV that the coupling takes from the gap in r²SCAN on this structure.", "The remaining notes are on the crystal's structure and ground state.", "The crystal's relaxation began in space group P-1 with 12 atoms in the primitive cell, and ended within 0.03 Å of the higher symmetry of space group C2/m."]}, "run_times": {"this_property": ["HSE06 single point with band energies (12 atoms, 36 k-points, bands at 7 k-points): 17 s on 32 vCPUs (Intel Xeon).", "r²SCAN single point (12 atoms, 36 k-points): 11 s on 4 vCPUs (Intel Xeon).", "r²SCAN single point (12 atoms, 120 k-points): 20 s on 16 vCPUs (Intel Xeon).", "r²SCAN single point with band energies, 2 runs (12 atoms, 36 k-points): 8 s (bands at 30 k-points) and 12 s (bands at 104 k-points) on 16 vCPUs (Intel Xeon).", "r²SCAN single point with band energies (12 atoms, 36 k-points, bands at 15 k-points): 14 s on 4 vCPUs (Intel Xeon).", "r²SCAN+SOC single point with band energies (12 atoms, 36 k-points, with a search for the band edges over many further k-points): 16 s on 16 vCPUs (Intel Xeon).", "Together these used 26 vCPU-minutes.", "Of these, the runs added for a study of the band edges with spin–orbit coupling (methods run: r²SCAN, r²SCAN+SOC) used 17 vCPU-minutes.", "A calculation may also rest on runs that weren't added for it."]}}